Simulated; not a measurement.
{"formula": "KMgBi", "space_group": "P4/nmm", "property": "Seebeck coefficient against doping and temperature", "of": {"carriers": "electrons"}, "method": {"name": "Boltzmann equation at a constant relaxation time, on r²SCAN's bands with spin–orbit coupling and without rVV10", "program": "The DFT code and BoltzTraP2 26.3.1", "known_error": "In our tests on 18 doped crystals with gaps under 1 eV in r²SCAN, it missed 76 measured coefficients by 24 μV/K in the median, and nine in ten by under 100. Our checks add no k-points between the lines that a note describes, so a value can occasionally be off by several times what they show, above all where many bands cross near an edge, as in a supercell."}, "notes": ["Each mass is that of one parabolic band with as many electrons and the same conductivity or Seebeck coefficient. Those are of the electrons alone, and count the undoped crystal's own among them.", "The values without an axis are for grains of all orientations side by side.", "While one sign of carrier conducts, the coefficient depends on how the relaxation time changes with energy, and not on its length. The second set of values has scattering in proportion to the density of states, which in doped crystals missed measurements by more, nearly always falling short, and sometimes had the wrong sign.", "Doping only moves the Fermi level in the static crystal's bands, which is crude at 10²¹ per cm³. Phonon drag and polarons are left out, and whether the crystal can be so doped or so heated isn't calculated.", "The remaining notes are on the crystal's structure and ground state.", "The ground state's two gaps alone don't show whether spin–orbit coupling has inverted the bands.", "Without spin–orbit coupling, the gap in r²SCAN+rVV10 of a compound of Pb, Bi or Po can be far wider than the real one, as it is in PbTe and Bi₂Te₃.", "With spin–orbit coupling a gap in r²SCAN+rVV10 is usually too narrow, unless the bands are inverted, so it needn't be nearer the real one than the gap without."], "caution": "Some of these results are doubtful; see the notes after them.", "values": {"net_doping_per_cm3": [1e+18, 1e+19, 1e+20, 1e+21], "seebeck_coefficient_microvolt_per_K": {"300 K": [-181, -59, null, null], "600 K": [-270, -114, null, null], "900 K": [-240, -162, -93, null]}, "seebeck_coefficient_with_scattering_by_density_of_states_microvolt_per_K": {"300 K": [null, -24, null, null], "600 K": [-209, -57, null, null], "900 K": [-227, -90, 17, null]}, "seebeck_coefficient_by_axis_microvolt_per_K": {"a": {"300 K": [-180, -58, null, null], "600 K": [-266, -111, null, null], "900 K": [-214, -159, -102, null]}, "c": {"300 K": [null, null, null, null], "600 K": [null, null, null, null], "900 K": [-307, -168, -73, null]}}, "conductivity_over_relaxation_time_1e18_per_ohm_m_s": {"300 K": [0.31, 2.4, null, null], "600 K": [0.27, 2.3, null, null], "900 K": [0.38, 2.1, 12, null]}, "conductivity_over_relaxation_time_by_axis_1e18_per_ohm_m_s": {"a": {"300 K": [0.34, 2.6, null, null], "600 K": [0.29, 2.4, null, null], "900 K": [0.41, 2.2, 13, null]}, "c": {"300 K": [null, 2.1, null, null], "600 K": [null, 2.1, null, null], "900 K": [0.31, 1.9, 11, null]}}, "undoped_seebeck_coefficient_microvolt_per_K": {"300 K": -460, "600 K": -244, "900 K": -180}, "undoped_seebeck_coefficient_with_scattering_by_density_of_states_microvolt_per_K": {"300 K": -793, "600 K": -396, "900 K": -265}, "undoped_seebeck_coefficient_by_axis_microvolt_per_K": {"a": {"300 K": null, "600 K": -176, "900 K": -127}, "c": {"300 K": null, "600 K": null, "900 K": -345}}, "undoped_conductivity_over_relaxation_time_1e18_per_ohm_m_s": {"300 K": null, "600 K": 0.032, "900 K": 0.25}, "undoped_conductivity_over_relaxation_time_by_axis_1e18_per_ohm_m_s": {"a": {"300 K": null, "600 K": 0.037, "900 K": 0.29}, "c": {"300 K": null, "600 K": null, "900 K": 0.18}}, "undoped_carriers_of_each_sign_per_cm3": {"300 K": 310000000000000.0, "600 K": 9.5e+16, "900 K": 8.8e+17}, "fermi_level_above_the_conduction_band_bottom_eV": {"300 K": [0.03, 0.17, null, null], "600 K": [-0.02, 0.16, null, null], "900 K": [-0.07, 0.12, 0.49, null]}, "conductivity_mass_in_electron_masses": {"300 K": [0.092, 0.12, null, null], "600 K": [0.1, 0.12, null, null], "900 K": [0.12, 0.14, 0.23, null]}, "seebeck_mass_in_electron_masses": {"300 K": [0.082, 0.094, null, null], "600 K": [0.088, 0.098, null, null], "900 K": [0.098, 0.11, 0.24, null]}, "highest_power_factor_over_relaxation_time_1e10_W_per_m_K2_s": {"300 K": 1.1, "600 K": null, "900 K": 11}, "doping_at_that_power_factor_per_cm3": {"300 K": 2e+18, "600 K": null, "900 K": 1e+20}, "seebeck_coefficient_at_that_power_factor_microvolt_per_K": {"300 K": -135, "600 K": null, "900 K": -94}, "with_a_coefficient_of_at_least_100_microvolt_per_K": {"highest_power_factor_over_relaxation_time_1e10_W_per_m_K2_s": {"600 K": 3.0, "900 K": 6.5}, "doping_at_that_power_factor_per_cm3": {"600 K": 7e+18, "900 K": 4e+19}, "seebeck_coefficient_at_that_power_factor_microvolt_per_K": {"600 K": -133, "900 K": -100}}, "gap_of_these_bands_eV": 0.49}, "structure": {"origin_choice": 2, "cell": {"a": 4.871, "c": 8.343}, "sites": [["K", "2c", 0.25, 0.25, 0.3505], ["Mg", "2a", 0.75, 0.25, 0], ["Bi", "2c", 0.25, 0.25, 0.7933]], "relaxed_in": "r²SCAN+rVV10", "starting_structure": "a calculated one from the Materials Project"}, "ground_state": {"method": "r²SCAN+rVV10", "program": "dft", "energy_above_hull_meV_per_atom": 0, "magnetic_order": "none"}, "notes_on_the_results": {"notes": ["The undoped crystal's own electrons and holes change the coefficient by 10 μV/K or more up to 10¹⁸ per cm³ at 900 K, and the second set's often at heavier doping and lower temperature too. Those values hang on the gap, and on giving electrons and holes the same relaxation time. r²SCAN usually makes a gap too narrow. HSE06 gives these bands a gap of 0.46 eV.", "The bands have a gap of 0.49 eV, against a gap of 1.03 eV without spin–orbit coupling.", "Within 0.3 eV of their bottom, the conduction bands have minima at Γ (one valley).", "The sums count the calculated bands' states within 1.2 eV of the band edges, with BoltzTraP2's limit on the Fermi function's argument (fd._FD_XMAX) set to 60. For the second set, our script finds the mean squared velocity at each energy in bins of 0.005 meV, on up to eight randomly shifted k-meshes.", "BoltzTraP2 interpolated the bands from 216 k-points that symmetry leaves distinct, and misses further points near the edges by about 1 meV. The crystal's lattice planes lie up to 8.3 Å apart, so each k-point near a band edge was put on a line of 12 across the zone, at right angles to those planes. As a check, the sums were repeated with lines of half as many, and with a Fourier series that is smoother from one line to the next, each time with other random shifts. That changes the given tables of Seebeck coefficients and conductivities by 5% or less, with a coefficient's size taken as at least 86 μV/K and at most 500. Any that it changes by over 5%, or doesn't give, is null, as is an axis's coefficient wherever its conductivity is. So is any mass or power factor that rests on one, or itself changes by over 10%, or whose best doping isn't settled.", "The undoped values hang on the gap, and the coefficient above all on the assumption that electrons and holes have the same relaxation time. At 300 and 600 K they hold only for a perfect crystal, since a real one's defects can outnumber so few carriers.", "A Seebeck coefficient is also null where the Fermi level would lie over 0.5 eV beyond the gap, which wasn't calculated.", "The highest power factor is sought among the dopings of 10¹⁷ to 10²¹ per cm³ that give the coefficient the carriers' own sign, and leave the Fermi level within 0.5 eV of the gap. At 900 K it is still rising at one of those limits. At 900 K its coefficient is under 100 μV/K in size, so the carriers' own conduction of heat would leave a poor thermoelectric."]}, "run_times": {"this_property": ["r²SCAN single point, 2 runs (6 atoms): 6 s (75 k-points) and 6 s (192 k-points) on 4 vCPUs (AMD EPYC).", "r²SCAN single point with band energies, 3 runs (6 atoms, 75 k-points): from 5 s (bands at 12 k-points) to 10 s (bands at 59 k-points) on 4 vCPUs (AMD EPYC), summing to 21 s.", "r²SCAN+SOC single point with band energies, 3 runs (6 atoms, 75 k-points): from 7 s (bands at 35 k-points) to 9 s (bands at 59 k-points) on 16 vCPUs (AMD EPYC), summing to 25 s.", "r²SCAN+SOC single point with band energies (6 atoms, 75 k-points, bands at 19 k-points): 17 s on 4 vCPUs (AMD EPYC).", "r²SCAN+SOC single point with band energies (6 atoms, 75 k-points, bands at 107 k-points): 74 s on 4 vCPUs (Intel Xeon).", "BoltzTraP2, band interpolation and Boltzmann transport, 3 runs (6 atoms, 5 bands): from 10 s to 18 s (both of those: 216 irreducible k-points) on 4 vCPUs (AMD EPYC), summing to 40 s.", "BoltzTraP2, band interpolation and search for valleys (6 atoms, 5 bands, 115 irreducible k-points): 4 s on 4 vCPUs (Intel Xeon).", "Together these used 18 vCPU-minutes."]}}